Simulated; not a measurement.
{"series": "Ions by the loss of Me from TiCpMeₙ, in the gas", "what_changes": "the number of Me ligands, n", "about": "These values are gathered from the members' own records, and the series may have further members that aren't given here. A pair of members is compared in the methods that have both. The methods disagree on it if two put it in opposite orders, each by more than any stated margin, and it's otherwise too close to tell if one is within that margin. Signs are counted likewise. A percentage is null where the mean size is within the margin. Agreement between methods doesn't show that they're right.", "quantities": [{"quantity": "the threshold at 0 K of dissociative attachment, with the electron on what is lost, in eV", "methods_and_checks": ["A threshold is the least energy that an electron has to bring for the parts at rest, with no barrier or resonance calculated, and a negative one means that the step gives out energy. Single points in PySCF, in a triple-zeta basis with diffuse functions (quadruple zeta for CCSD(T)), on ωB97X-D3(BJ) structures, with a shared spin–orbit shift and, unless the value is vertical, zero-point energy. A member may never have been made. Each ion has the lowest form that any start reached. Other isomers weren't searched for, and may lie lower. Thresholds of attachment aren't checked against measurements."], "members": [{"member": "e⁻ + TiCpMe → TiCp + CH3⁻", "note": "The doublet of TiCp lies too close to its quartet to be sure of its spin.", "ωB97M-V": 3.0, "PBE0-D3(BJ)": 2.98, "r²SCAN-D4": 2.94, "B2GP-PLYP-D3(BJ)": 3.0, "CCSD(T)": 3.0}, {"member": "e⁻ + TiCpMe2 → TiCpMe + CH3⁻", "ωB97M-V": 2.44, "PBE0-D3(BJ)": 2.5, "r²SCAN-D4": 2.56, "B2GP-PLYP-D3(BJ)": 2.52, "CCSD(T)": 2.54}, {"member": "e⁻ + TiCpMe3 → TiCpMe2 + CH3⁻", "ωB97M-V": 2.23, "PBE0-D3(BJ)": 2.36, "r²SCAN-D4": 2.51, "B2GP-PLYP-D3(BJ)": 2.52}], "agreement": {"margin": 0.05, "all methods": {"on_each_member's_sign": {"agree": 3, "disagree": 0}, "on_each_pair's_order": {"agree": 2, "disagree": 0, "too_close_to_tell": 1}}, "PBE0-D3(BJ) against ωB97M-V": {"on_each_member's_sign": {"agree": 3, "disagree": 0}, "on_each_pair's_order": {"agree": 3, "disagree": 0}, "mean_difference": 0.0567, "mean_absolute_difference_as_percent_of_the_mean_size": 2.7, "mean_absolute_difference_in_changes_between_members_as_percent_of_their_mean_size": 19.5}, "r²SCAN-D4 against ωB97M-V": {"on_each_member's_sign": {"agree": 3, "disagree": 0}, "on_each_pair's_order": {"agree": 2, "disagree": 0, "too_close_to_tell": 1}, "mean_difference": 0.113, "mean_absolute_difference_as_percent_of_the_mean_size": 6.0, "mean_absolute_difference_in_changes_between_members_as_percent_of_their_mean_size": 44.2}, "B2GP-PLYP-D3(BJ) against ωB97M-V": {"on_each_member's_sign": {"agree": 3, "disagree": 0}, "on_each_pair's_order": {"agree": 2, "disagree": 0, "too_close_to_tell": 1}, "mean_difference": 0.123, "mean_absolute_difference_as_percent_of_the_mean_size": 4.8, "mean_absolute_difference_in_changes_between_members_as_percent_of_their_mean_size": 37.7}, "CCSD(T) against ωB97M-V": {"on_each_member's_sign": {"agree": 2, "disagree": 0}, "on_each_pair's_order": {"agree": 1, "disagree": 0}, "mean_difference": 0.05, "mean_absolute_difference_as_percent_of_the_mean_size": 1.8, "mean_absolute_difference_in_changes_between_members_as_percent_of_their_mean_size": 17.9}}}, {"quantity": "the threshold at 0 K of dissociative ionisation, in eV", "methods_and_checks": ["A threshold is the least energy that an electron has to bring for the parts at rest, with no barrier or resonance calculated, and a negative one means that the step gives out energy. Single points in PySCF, in a triple-zeta basis with diffuse functions (quadruple zeta for CCSD(T)), on ωB97X-D3(BJ) structures, with a shared spin–orbit shift and, unless the value is vertical, zero-point energy. A member may never have been made. Each ion has the lowest form that any start reached. Other isomers weren't searched for, and may lie lower. The check that follows covers only the members that are marked as within it. On 16 measured thresholds of dissociative ionisation (of halomethanes, three hydrides and three carbonyls), ωB97M-V is off by a mean of 0.25 eV (2.1%), which passes the limit of 3% that was set beforehand, as do its trends."], "members": [{"member": "e⁻ + TiCpMe → TiCp⁺ + CH3 + 2 e⁻", "ωB97M-V": 8.46, "PBE0-D3(BJ)": 8.41, "r²SCAN-D4": 8.34, "B2GP-PLYP-D3(BJ)": 8.47, "CCSD(T)": 8.63}, {"member": "e⁻ + TiCpMe2 → TiCpMe⁺ + CH3 + 2 e⁻", "ωB97M-V": 8.7, "PBE0-D3(BJ)": 8.58, "r²SCAN-D4": 8.54, "B2GP-PLYP-D3(BJ)": 8.67, "CCSD(T)": 8.86}, {"member": "e⁻ + TiCpMe3 → TiCpMe2⁺ + CH3 + 2 e⁻", "ωB97M-V": 9.05, "PBE0-D3(BJ)": 8.91, "r²SCAN-D4": 8.83, "B2GP-PLYP-D3(BJ)": 8.97}], "agreement": {"margin": 0.05, "all methods": {"on_each_member's_sign": {"agree": 3, "disagree": 0}, "on_each_pair's_order": {"agree": 3, "disagree": 0}}, "PBE0-D3(BJ) against ωB97M-V": {"on_each_member's_sign": {"agree": 3, "disagree": 0}, "on_each_pair's_order": {"agree": 3, "disagree": 0}, "mean_difference": -0.103, "mean_absolute_difference_as_percent_of_the_mean_size": 1.2, "mean_absolute_difference_in_changes_between_members_as_percent_of_their_mean_size": 15.3}, "r²SCAN-D4 against ωB97M-V": {"on_each_member's_sign": {"agree": 3, "disagree": 0}, "on_each_pair's_order": {"agree": 3, "disagree": 0}, "mean_difference": -0.167, "mean_absolute_difference_as_percent_of_the_mean_size": 1.9, "mean_absolute_difference_in_changes_between_members_as_percent_of_their_mean_size": 16.9}, "B2GP-PLYP-D3(BJ) against ωB97M-V": {"on_each_member's_sign": {"agree": 3, "disagree": 0}, "on_each_pair's_order": {"agree": 3, "disagree": 0}, "mean_difference": -0.0333, "mean_absolute_difference_as_percent_of_the_mean_size": 0.5, "mean_absolute_difference_in_changes_between_members_as_percent_of_their_mean_size": 15.3}, "CCSD(T) against ωB97M-V": {"on_each_member's_sign": {"agree": 2, "disagree": 0}, "on_each_pair's_order": {"agree": 1, "disagree": 0}, "mean_difference": 0.165, "mean_absolute_difference_as_percent_of_the_mean_size": 1.9, "mean_absolute_difference_in_changes_between_members_as_percent_of_their_mean_size": 4.2}}}, {"quantity": "the threshold at 0 K of dissociative attachment, with the electron on what remains, in eV", "methods_and_checks": ["A threshold is the least energy that an electron has to bring for the parts at rest, with no barrier or resonance calculated, and a negative one means that the step gives out energy. Single points in PySCF, in a triple-zeta basis with diffuse functions (quadruple zeta for CCSD(T)), on ωB97X-D3(BJ) structures, with a shared spin–orbit shift and, unless the value is vertical, zero-point energy. A member may never have been made. Each ion has the lowest form that any start reached. Other isomers weren't searched for, and may lie lower. Thresholds of attachment aren't checked against measurements."], "members": [{"member": "e⁻ + TiCpMe → TiCp⁻ + CH3", "note": "The methods disagree on the spin of TiCp⁻: the quintet is lower in PBE0-D3(BJ) and r²SCAN-D4, by up to 0.15 eV. The relaxed TiCp⁻ is taken as the triplet in every method. In r²SCAN-D4, TiCp⁻ slid away from the electronic state that it started in.", "ωB97M-V": 2.51, "PBE0-D3(BJ)": 2.57, "r²SCAN-D4": 2.42, "B2GP-PLYP-D3(BJ)": 2.51, "CCSD(T)": 2.46}, {"member": "e⁻ + TiCpMe2 → TiCpMe⁻ + CH3", "note": "The doublet of TiCpMe⁻ lies too close to its quartet to be sure of its spin.", "ωB97M-V": 2.35, "PBE0-D3(BJ)": 2.1, "r²SCAN-D4": 1.97, "B2GP-PLYP-D3(BJ)": 2.26, "CCSD(T)": 2.34}, {"member": "e⁻ + TiCpMe3 → TiCpMe2⁻ + CH3", "ωB97M-V": 1.65, "PBE0-D3(BJ)": 1.7, "r²SCAN-D4": 1.78, "B2GP-PLYP-D3(BJ)": 1.97}], "agreement": {"margin": 0.05, "all methods": {"on_each_member's_sign": {"agree": 3, "disagree": 0}, "on_each_pair's_order": {"agree": 3, "disagree": 0}}, "PBE0-D3(BJ) against ωB97M-V": {"on_each_member's_sign": {"agree": 3, "disagree": 0}, "on_each_pair's_order": {"agree": 3, "disagree": 0}, "mean_difference": -0.0467, "mean_absolute_difference_as_percent_of_the_mean_size": 5.5, "mean_absolute_difference_in_changes_between_members_as_percent_of_their_mean_size": 36.0}, "r²SCAN-D4 against ωB97M-V": {"on_each_member's_sign": {"agree": 3, "disagree": 0}, "on_each_pair's_order": {"agree": 3, "disagree": 0}, "mean_difference": -0.113, "mean_absolute_difference_as_percent_of_the_mean_size": 9.2, "mean_absolute_difference_in_changes_between_members_as_percent_of_their_mean_size": 59.3}, "B2GP-PLYP-D3(BJ) against ωB97M-V": {"on_each_member's_sign": {"agree": 3, "disagree": 0}, "on_each_pair's_order": {"agree": 3, "disagree": 0}, "mean_difference": 0.0767, "mean_absolute_difference_as_percent_of_the_mean_size": 6.3, "mean_absolute_difference_in_changes_between_members_as_percent_of_their_mean_size": 47.7}, "CCSD(T) against ωB97M-V": {"on_each_member's_sign": {"agree": 2, "disagree": 0}, "on_each_pair's_order": {"agree": 1, "disagree": 0}, "mean_difference": -0.03, "mean_absolute_difference_as_percent_of_the_mean_size": 1.2, "mean_absolute_difference_in_changes_between_members_as_percent_of_their_mean_size": 25.0}}}]}